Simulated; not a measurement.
{"formula": "LiCa2CuN2", "space_group": "P4_2/mnm", "property": "elastic stiffness", "method": {"name": "r²SCAN, from the stresses under strains of about 1% with the atoms relaxed, at 0 K", "program": "dft", "known_error": "In our tests of r²SCAN on semiconductors and insulators without moments, the bulk modulus was typically 6% from the measured one (167 crystals), and the shear modulus 4%, mostly too high (57)."}, "notes": ["The constants are the independent ones, in Voigt's notation, with x along a and y in the plane of a and b.", "The first three moduli are a polycrystal's, as Hill's means of Reuss's and Voigt's bounds, and they give the sound speeds and the Debye temperature. The hydrostatic bulk modulus is a single crystal's, in the limit of zero pressure. The minimum conductivity is Cahill's estimate of what vibrations alone would carry in the same solid fully disordered, at high temperature, and isn't the crystal's.", "An elastically stable crystal can still have unstable vibrations.", "The remaining notes are on the crystal's structure and ground state.", "The gap in r²SCAN is typically 20 to 30% too narrow, by our tests."], "structure": {"cell": {"a": 5.262, "c": 6.592}, "sites": [["Li", "2a", 0, 0, 0], ["Ca", "4d", 0, 0.5, 0.25], ["Cu", "2b", 0, 0, 0.5], ["N", "4f", 0.2524, 0.2524, 0]], "relaxed_in": "r²SCAN", "starting_structure": "a calculated one from the Materials Project"}, "values": {"bulk_modulus_GPa": 82.4, "shear_modulus_GPa": 45.4, "young_modulus_GPa": 115, "poisson_ratio": 0.27, "elastically_stable": true, "elastic_constants_GPa": {"C11": 144, "C12": 80.9, "C13": 40.3, "C33": 137, "C44": 37.1, "C66": 77.1}, "density_g_per_cm3": 3.25, "hydrostatic_bulk_modulus_GPa": 81.7, "bulk_modulus_bounds_GPa": [81.7, 83.1], "shear_modulus_bounds_GPa": [42.9, 47.8], "universal_anisotropy_index": 0.59, "bulk_over_shear_modulus": 1.82, "young_moduli_along_x_y_z_GPa": [96.2, 96.2, 122], "linear_compressibilities_along_x_y_z_per_TPa": [3.51, 3.51, 5.24], "longitudinal_sound_speed_km_per_s": 6.63, "transverse_sound_speed_km_per_s": 3.74, "mean_sound_speed_km_per_s": 4.16, "debye_temperature_K": 499, "minimum_lattice_thermal_conductivity_W_per_m_K": 1.3}, "ground_state": {"method": "r²SCAN", "program": "dft", "energy_above_hull_meV_per_atom": 0, "magnetic_order": "none"}, "run_times": {"this_property": ["r²SCAN relaxation in a fixed cell for the elastic constants, 4 runs (12 atoms, 96 k-points): from 13 s (3 steps) to 27 s (4 steps) on 4 vCPUs, summing to 69 s."]}}